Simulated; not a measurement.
{"formula": "RbTlGeOS2", "space_group": "C2/m", "property": "relaxed structure and formation energy", "method": {"name": "r²SCAN+rVV10", "program": "our DFT code"}, "notes": ["The values with spin–orbit coupling rest on a further run, with no atom moved. All the others leave it out. In our tests on six compounds, our DFT code and VASP differed by 0.01 eV per atom on average in the coupling's effect on the formation energy.", "The hull is built from a list of measured and predicted phases of these elements, in the same method. Most of those were relaxed by a learned potential and then loosely by DFT, which in a few left the potential's cell as it was.", "Without spin–orbit coupling, which lowers free atoms of Tl, Pb, Bi and Po, the cohesive energy is too high.", "A label such as S1 counts that element's sites, in the structure's order.", "Our list of phases has no other structure of this formula, so none was compared.", "The gap in r²SCAN+rVV10 is typically 20 to 30% too narrow, by our tests.", "With spin–orbit coupling a gap in r²SCAN+rVV10 is usually too narrow, so it needn't be nearer the real one than the gap without."], "values": {"formation_energy_eV_per_atom": -1.119, "energy_above_hull_meV_per_atom": 26, "cohesive_energy_eV_per_atom": 3.83, "band_gap_eV": 2.76, "gap_is_direct": false, "least_direct_gap_eV": 2.88, "density_g_per_cm3": 4.78, "volume_Å3_per_atom": 25.65, "magnetic_order": "none", "formation_energy_with_spin_orbit_eV_per_atom": -1.096, "band_gap_with_spin_orbit_eV": 2.62, "least_direct_gap_with_spin_orbit_eV": 2.72, "dimensions_of_bonding": 3, "is_polar": false, "nearest_neighbours_Å": {"Ge–O": 1.84, "Ge–S": 2.15, "Tl–S": 2.88, "Rb–O": 3.1}, "neighbours": {"Rb": "2 O at 3.10 Å, 5 S at 3.39 to 3.62 Å and 1 Tl at 3.70 Å", "Tl": "5 S at 2.88 to 3.26 Å, 1 Ge at 3.52 Å and 1 Rb at 3.70 Å", "Ge": "2 O at 1.84 Å (88° apart) and 2 S at 2.15 and 2.17 Å [GeO₂S₂ tetrahedron, angles 88 to 118°]", "O": "2 Ge at 1.84 Å (92° apart) and 2 Rb at 3.10 Å", "S1": "1 Ge at 2.17 Å, 2 Tl at 2.88 and 3.13 Å and 3 Rb (2 at 3.39 and 1 at 3.45 Å)", "S2": "1 Ge at 2.15 Å, 3 Tl (1 at 3.18 and 2 at 3.26 Å) and 2 Rb at 3.50 and 3.62 Å"}, "shortest_distances_of_other_pairs_Å": {"Ge–Ge": 2.64, "Tl–O": 3.57, "Rb–Ge": 3.8}, "lowest_mixture_of_other_formulas": [{"formula": "Rb2GeS3", "space_group": "C2/m", "share_of_atoms": 0.389, "formation_energy_eV_per_atom": -1.125, "structure_is_from": "the Materials Project"}, {"formula": "Rb2Ge4O9", "space_group": "P-3c1", "share_of_atoms": 0.278, "formation_energy_eV_per_atom": -1.973, "structure_is_from": "the Materials Project"}, {"formula": "Tl4GeS4", "space_group": "Cc", "share_of_atoms": 0.25, "formation_energy_eV_per_atom": -0.496, "structure_is_from": "the Materials Project"}, {"formula": "Tl2S", "space_group": "P3", "share_of_atoms": 0.083, "formation_energy_eV_per_atom": -0.418, "structure_is_from": "the Materials Project"}], "energy_above_that_mixture_meV_per_atom": 26}, "structure": {"cell": {"a": 12.781, "b": 6.507, "c": 9.568, "beta": 129.32}, "sites": [["Rb", "4i", 0.2334, 0, 0.1327], ["Tl", "4i", 0.0949, 0, 0.3744], ["Ge", "4i", 0.3977, 0, 0.8245], ["O", "4g", 0, 0.3042, 0], ["S", "4i", 0.1956, 0, 0.7417], ["S", "4i", 0.4152, 0, 0.6154]], "relaxed_in": "r²SCAN+rVV10", "before_relaxation": {"source": "a calculated one from the Open Quantum Materials Database", "space_group": "P-1", "cell": {"a": 6.656, "b": 7.098, "c": 8.339, "alpha": 84.08, "beta": 67.53, "gamma": 64.4}, "sites": [["Rb", "2i", 0.0943, 0.159, 0.1432], ["Tl", "2i", 0.2928, 0.3067, 0.6047], ["Ge", "2i", 0.4339, 0.4672, 0.1693], ["O", "2i", 0.3065, 0.499, 0.9996], ["S", "2i", 0.2153, 0.7068, 0.3833], ["S", "2i", 0.4473, 0.858, 0.7598]]}}, "notes_on_the_results": {"notes": ["DFT reaches this structure both by itself and after a learned potential has taken the relaxation's first steps. No distortion of lower symmetry was looked for, except any that an order of spins or orbitals brings, so the crystal may be unstable against one.", "The crystal's relaxation began in space group P-1 with 12 atoms in the primitive cell, and ended within 0.03 Å of the higher symmetry of space group C2/m.", "Through its 5 S, Tl shares edges with 3 Tl and 1 Ge, and corners with 2 Tl (Tl–S–Tl 173°) and 3 Ge. Through its 2 O and 2 S, Ge shares edges with 1 Tl and 1 Ge, and corners with 3 Tl. That count leaves out Rb.", "The formation energy is relative to bcc Rb, hcp Tl, diamond Ge, O₂ molecules and orthorhombic S₈.", "No moments survive from a start with parallel spins.", "The band gap is indirect, from the zone-boundary point k = (0.5, 0.5, 0) to a point near k = (0.01, 0.65, −0.01). The least direct gap lies at a point near k = (0.02, 0.55, 0). Here k is in the reciprocal axes of the conventional cell."], "on_the_method": {"known_error": "On compounds with a large volume per atom in our tests, it missed measured formation enthalpies by 0.06 eV per atom and volumes by 1.7% on average. Its competing phases and elements may have used any of our builds. Put on one zero, their energies agreed within 0.13 meV per atom in nine of ten, but about one magnetic run in fifty ended in another state."}}, "run_times": {"relaxation_and_ground_state": ["The learned potential PET-MAD, first guess at the structure, which DFT may not use (12 atoms): 7 s on 4 vCPUs (AMD EPYC).", "Our DFT code, r²SCAN+rVV10 single point, 2 runs (12 atoms, 36 k-points, spin-polarised): 5 to 10 s each on 16 vCPUs.", "Our DFT code, r²SCAN+rVV10 single point (12 atoms, 18 k-points): 6 s on 4 vCPUs (Intel Xeon).", "Our DFT code, r²SCAN+rVV10 relaxation, 4 runs (12 atoms): from 5 s (18 k-points, 6 steps) to 13 s (36 k-points, 7 steps) on 16 vCPUs, summing to 35 s.", "Our DFT code, r²SCAN+rVV10 single point with band energies, 3 runs (12 atoms, 40 k-points): from 5 s (bands at 30 k-points) to 8 s (bands at 156 k-points) on 16 vCPUs, summing to 19 s.", "Our DFT code, r²SCAN+rVV10+SOC single point with band energies, 2 runs (12 atoms, 18 k-points): 5 s (bands at 12 k-points) and 11 s (with a search for the band edges over many further k-points) on 16 vCPUs.", "Together these used 24 vCPU-minutes."]}}